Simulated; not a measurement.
{"formula": "SnP2S6", "space_group": "R3", "property": "infrared spectrum", "method": {"name": "r²SCAN+rVV10, from the harmonic vibrations at Γ and the Born charges, with the response to a field in r²SCAN", "program": "dft", "known_error": "In our tests of r²SCAN on 200 measured infrared and Raman lines of 41 crystals, half of the frequencies were within 1.6% and nine in ten within 7%, soft ones worst, but no intensity was compared with a measurement."}, "notes": ["By symmetry, the optical modes are 8A + 8E, seen in both Raman and infrared spectra.", "Only a few kinds of bond are examined in naming a mode's motion, so it may also stretch others.", "The lines are at their harmonic, transverse frequencies. Stability away from Γ wasn't calculated. Intensities are areas, averaged over directions and for a mole of the formula as it's written. A relative one has the largest as 100. Brackets give the direction of the field that is absorbed. Only the main shares of the kinetic energy are given.", "The values leave out spin–orbit coupling.", "The remaining notes are on the crystal's structure and ground state.", "The gap in r²SCAN+rVV10 is typically 20 to 30% too narrow, by our tests."], "caution": "Some of these results are doubtful; see the notes after them.", "structure": {"cell": {"a": 6.017, "c": 19.484}, "sites": [["Sn", "3a", 0, 0, 0], ["P", "3a", 0, 0, 0.2757], ["P", "3a", 0, 0, 0.3896], ["S", "9b", 0.0122, 0.3393, 0.0845], ["S", "9b", 0.0132, 0.676, 0.9148]], "relaxed_in": "r²SCAN+rVV10", "starting_structure": "a calculated one from the Materials Project"}, "values": {"infrared_active_lines": 16, "strongest_line_cm-1": 562, "its_intensity_km_per_mol": 1075, "total_intensity_km_per_mol": 3204, "highest_polar_longitudinal_frequency_cm-1": 597, "lines": [{"frequency_cm-1": 97, "symmetry": "E (⊥ c)", "relative_intensity": 4, "raman_active": true, "kinetic_energy": "S 89%", "motion": "turns P₂S₆ groups"}, {"frequency_cm-1": 110, "symmetry": "A (∥ c)", "relative_intensity": 1, "raman_active": true, "kinetic_energy": "S 60%, Sn 32%"}, {"frequency_cm-1": 131, "symmetry": "E (⊥ c)", "relative_intensity": 37, "raman_active": true, "kinetic_energy": "S 66%, Sn 33%"}, {"frequency_cm-1": 143, "symmetry": "A (∥ c)", "relative_intensity": 0, "raman_active": true, "kinetic_energy": "S 99%", "motion": "bends P₂S₆ groups"}, {"frequency_cm-1": 170, "symmetry": "E (⊥ c)", "relative_intensity": 4, "raman_active": true, "kinetic_energy": "S 58%, Sn 25%, P 17%"}, {"frequency_cm-1": 172, "symmetry": "A (∥ c)", "relative_intensity": 0, "raman_active": true, "kinetic_energy": "S 46%, P 34%, Sn 19%"}, {"frequency_cm-1": 210, "symmetry": "E (⊥ c)", "relative_intensity": 4, "raman_active": true, "kinetic_energy": "S 82%, P 18%", "motion": "bends P₂S₆ groups"}, {"frequency_cm-1": 262, "symmetry": "A (∥ c)", "relative_intensity": 0, "raman_active": true, "kinetic_energy": "S 94%", "motion": "bends P₂S₆ groups"}, {"frequency_cm-1": 275, "symmetry": "E (⊥ c)", "relative_intensity": 6, "raman_active": true, "kinetic_energy": "S 87%", "motion": "bends P₂S₆ groups"}, {"frequency_cm-1": 285, "symmetry": "E (⊥ c)", "relative_intensity": 36, "raman_active": true, "kinetic_energy": "S 88%", "motion": "bends P₂S₆ groups"}, {"frequency_cm-1": 330, "symmetry": "A (∥ c)", "relative_intensity": 9, "raman_active": true, "kinetic_energy": "S 71%, Sn 16%", "motion": "bends P₂S₆ groups"}, {"frequency_cm-1": 377, "symmetry": "A (∥ c)", "relative_intensity": 0, "raman_active": true, "kinetic_energy": "S 80%, P 20%", "motion": "stretches P–P"}, {"frequency_cm-1": 454, "symmetry": "A (∥ c)", "relative_intensity": 5, "raman_active": true, "kinetic_energy": "S 72%, P 27%", "motion": "stretches P–S symmetrically"}, {"frequency_cm-1": 553, "symmetry": "A (∥ c)", "relative_intensity": 0, "raman_active": true, "kinetic_energy": "P 74%, S 26%", "motion": "stretches P–S symmetrically"}, {"frequency_cm-1": 562, "symmetry": "E (⊥ c)", "relative_intensity": 100, "raman_active": true, "kinetic_energy": "P 60%, S 40%", "motion": "stretches P–S antisymmetrically"}, {"frequency_cm-1": 565, "symmetry": "E (⊥ c)", "relative_intensity": 90, "raman_active": true, "kinetic_energy": "P 61%, S 39%", "motion": "stretches P–S antisymmetrically"}]}, "ground_state": {"method": "r²SCAN+rVV10", "program": "dft", "energy_above_hull_meV_per_atom": 0, "magnetic_order": "none"}, "notes_on_the_results": {"notes": ["The second strongest line, at 565 cm⁻¹, is 90% as strong as the strongest, so a small error could make them change places.", "The Born charges, as means over directions and each element's atoms, are 4.00 for Sn, 2.24 for P and −1.41 for S. A line's dipole needn't follow from the mean Born charges, since their principal values run from 2.58 to 4.71 for Sn, from 0.67 to 3.06 for P and from −2.54 to −0.56 for S."]}, "run_times": {"this_property": ["r²SCAN+rVV10 finite-difference Γ-point phonons with their ground state (9 atoms, 81 k-points): 42 s on 16 vCPUs (AMD EPYC).", "r²SCAN DFPT permittivity and Born charges with their ground state (9 atoms, 81 k-points, further k-points of its own for the field's response): 18 s on 4 vCPUs (AMD EPYC 9R45).", "Together these used 12 vCPU-minutes."]}}